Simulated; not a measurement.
{"formula": "Mg3Zr", "space_group": "P4/mmm", "property": "relaxed structure and formation energy", "method": {"name": "r²SCAN", "program": "dft", "known_error": "On alloys and other crystals with few anions or none in our tests, it missed measured formation enthalpies by 0.05 eV per atom and volumes by 1.5% on average. Its competing phases and elements may have used any of our builds. Put on one zero, their energies agreed within 0.13 meV per atom in nine of ten, but about one magnetic run in fifty ended in another state."}, "notes": ["A learned potential took the relaxation's first steps, and DFT finished it. No distortion of lower symmetry was looked for, except any that an order of spins or orbitals brings, so the crystal may be unstable against one.", "The hull is built from a list of measured and predicted phases of these elements, in the same method. Most of those were relaxed by a learned potential and then loosely by DFT, which in a few left the potential's cell as it was.", "In our tests the cohesive energies of 22 transition metals missed by 0.4 eV per atom on average, and a compound carries its elements' errors in proportion.", "The states at the Fermi level are averaged over about 0.1 eV.", "A label such as Mg1 counts that element's sites, in the structure's order.", "The formation energy is relative to hcp Mg and ω-Zr (lower in r²SCAN than its usual form)."], "caution": "Some of these results are doubtful; see the notes after them.", "structure": {"cell": {"a": 3.186, "c": 8.76}, "sites": [["Mg", "1a", 0, 0, 0], ["Mg", "2h", 0.5, 0.5, 0.2469], ["Zr", "1b", 0, 0, 0.5]], "relaxed_in": "r²SCAN", "before_relaxation": {"source": "a calculated one from the Alexandria database", "space_group": "P4/mmm", "cell": {"a": 3.202, "c": 8.705}, "sites": [["Mg", "1a", 0, 0, 0], ["Mg", "2h", 0.5, 0.5, 0.2491], ["Zr", "1b", 0, 0, 0.5]]}}, "values": {"formation_energy_eV_per_atom": 0.002, "energy_above_hull_meV_per_atom": 13, "cohesive_energy_eV_per_atom": 2.7, "band_gap_eV": 0.0, "states_at_fermi_level_per_eV_per_atom": 0.52, "unenhanced_sommerfeld_coefficient_mJ_per_K2_per_mol_of_atoms": 1.23, "density_g_per_cm3": 3.07, "volume_Å3_per_atom": 22.23, "magnetic_order": "antiferromagnetic", "kind_of_order_is_decided_in_this_method": false, "net_moment_μB_per_formula_unit": 0.0, "dimensions_of_bonding": 3, "is_polar": false, "nearest_neighbours_Å": {"Mg–Mg": 3.12, "Mg–Zr": 3.16}, "neighbours": {"Mg1": "12 Mg (8 at 3.12 and 4 at 3.19 Å) [cuboctahedron]", "Mg2": "8 Mg (4 at 3.12 and 4 at 3.19 Å) and 4 Zr at 3.16 Å [cuboctahedron]", "Zr": "8 Mg at 3.16 Å and 4 Zr at 3.19 Å [cuboctahedron]"}, "lowest_mixture_of_other_formulas": [{"formula": "MgZr", "space_group": "P4/nmm", "share_of_atoms": 0.5, "formation_energy_eV_per_atom": -0.023, "structure_is_from": "OQMD"}, {"formula": "Mg", "share_of_atoms": 0.5}], "energy_above_that_mixture_meV_per_atom": 13}, "notes_on_the_results": {"notes": ["Another structure of this formula, one from Alexandria in space group P4/nmm, is level with the crystal, and its volume is about 3% larger.", "The magnetic order is undecided, since the lowest states are too close to rank with confidence. DFT often gives a metal weak moments that the real one lacks, so this one's may not be real.", "In its magnetic order, a distortion shifts atoms by up to 0.02 Å, which is averaged out in the structure that is given."]}, "run_times": {"relaxation_and_ground_state": ["The learned potential PET-MAD, first guess at the structure, which DFT may not use (4 atoms): 12 s on 4 vCPUs (AMD EPYC).", "r²SCAN single point, 12 runs: from 5 s (4 atoms, 384 k-points, light settings) to 14 s (8 atoms, 200 k-points, spin-polarised, light settings) on 4 vCPUs (AMD EPYC), summing to 1.9 min.", "r²SCAN single point, 5 runs (spin-polarised): from 8 s (16 atoms, 128 k-points, light settings) to 30 s (16 atoms, 640 k-points) on 16 vCPUs (AMD EPYC), summing to 97 s.", "r²SCAN relaxation (4 atoms, 432 k-points, spin-polarised, 5 steps): 17 s on 4 vCPUs (AMD EPYC).", "r²SCAN relaxation, 6 runs (spin-polarised): from 13 s (8 atoms, 192 k-points, 5 steps) to 70 s (16 atoms, 640 k-points, 5 steps) on 16 vCPUs (AMD EPYC), summing to 3.0 min.", "r²SCAN single point with band energies (16 atoms, 640 k-points, bands at 120 k-points, spin-polarised): 43 s on 16 vCPUs (AMD EPYC).", "Together these used 94 vCPU-minutes."]}}